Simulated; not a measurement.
{"formula": "Na2Mg(SeO4)2·2H2O", "space_group": "P-1", "property": "band gap", "method": {"name": "HSE06, without phonons or spin–orbit coupling, but for the values that name the coupling", "program": "dft"}, "notes": ["Coordinates of k are in the reciprocal axes of the conventional cell."], "structure": {"cell": {"a": 5.533, "b": 5.918, "c": 7.191, "alpha": 108.45, "beta": 98.67, "gamma": 107.39}, "sites": [["Na", "2i", 0.3405, 0.7171, 0.2521], ["Mg", "1a", 0, 0, 0], ["H", "2i", 0.079, 0.1545, 0.7002], ["H", "2i", 0.1419, 0.1202, 0.3901], ["Se", "2i", 0.3331, 0.6662, 0.7594], ["O", "2i", 0.068, 0.9588, 0.2703], ["O", "2i", 0.0912, 0.6678, 0.8705], ["O", "2i", 0.2846, 0.3643, 0.6274], ["O", "2i", 0.3501, 0.8319, 0.6163], ["O", "2i", 0.3919, 0.2301, 0.058]], "relaxed_in": "r²SCAN", "starting_structure": "a calculated one from the Open Quantum Materials Database"}, "values": {"band_gap_eV": 5.91, "gap_type": "indirect", "valence_top_at": "zone-boundary point k = (0, 0.5, −0.5)", "conduction_bottom_at": "Γ", "least_direct_gap_eV": 5.97, "least_direct_gap_at": "Γ", "band_gap_with_spin_orbit_eV": 5.91}, "ground_state": {"method": "r²SCAN", "program": "dft", "energy_above_hull_meV_per_atom": 0, "band_gap_eV": 4.6, "magnetic_order": "none"}, "notes_on_the_results": {"notes": ["Spin–orbit coupling doesn't change the gap in r²SCAN on this structure, and so is taken not to change HSE06's."], "on_the_method": {"known_error": "In our tests on crystals other than halides to which it gave 4 to 6 eV, HSE06 missed 14 measured band gaps by 0.4 eV on average, nearly always too narrow, and 28 edges of absorption by as much, either way."}}, "run_times": {"this_property": ["HSE06 single point with band energies (19 atoms, 36 k-points, bands at 7 k-points): 25 s on 16 vCPUs (AMD EPYC).", "r²SCAN+SOC single point with band energies (19 atoms, 48 k-points, with a search for the band edges over many further k-points): 9 s on 16 vCPUs (AMD EPYC).", "Together these used 9.1 vCPU-minutes.", "Of these, the runs added for a study of the band edges with spin–orbit coupling (methods run: r²SCAN+SOC) used 2.4 vCPU-minutes.", "A calculation may also rest on runs that weren't added for it."]}}